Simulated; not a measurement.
{"formula": "NaTbP2S6", "space_group": "P-1", "property": "relaxed structure and formation energy", "method": {"name": "r²SCAN", "program": "our DFT code", "known_error": "On compounds of trivalent lanthanides with 4f in the core in our tests, it missed measured volumes by 1.5% and five formation enthalpies by 0.1 eV per atom on average. Its competing phases and elements may have used any of our builds. Put on one zero, their energies agreed within 0.13 meV per atom in nine of ten, but about one magnetic run in fifty ended in another state."}, "notes": ["A learned potential took the relaxation's first steps, and DFT finished it. No distortion of lower symmetry was looked for, except any that an order of spins or orbitals brings, so the crystal may be unstable against one.", "The hull is built from a list of measured and predicted phases of these elements, in the same method. Most of those were relaxed by a learned potential and then loosely by DFT, which in a few left the potential's cell as it was.", "A label such as P1 counts that element's sites, in the structure's order.", "Our list of phases has no other structure of this formula, so none was compared.", "Tb is calculated as trivalent, with its 4f electrons held in the core, so their moment and levels are left out. Its PAW file is pslibrary's, regenerated with an added f projector that was set by agreement with VASP.", "Holding 4f in the core leaves false steps in formation energy from one lanthanide to the next. The energy above the hull mostly cancels these steps. A frozen 4f shell overstates the lanthanides' contraction. In our r²SCAN tests against measured cells, insulators' volumes were typically 2% too large with Pr or Nd and 1 to 2% too small with Dy to Tm, against 0.5% too large with Y, La or Lu.", "The gap in r²SCAN is usually too narrow, but the 4f levels that are left out, above all Pr's and Tb's, can really lie inside a wide gap, and make the real one narrower still."], "values": {"formation_energy_eV_per_atom": -1.095, "energy_above_hull_meV_per_atom": 0, "band_gap_eV": 2.92, "gap_is_direct": false, "least_direct_gap_eV": 2.98, "density_g_per_cm3": 3.18, "volume_Å3_per_atom": 22.76, "magnetic_order_without_4f_moments": "none", "dimensions_of_bonding": 3, "is_polar": false, "nearest_neighbours_Å": {"P–S": 2.01, "Tb–S": 2.79, "Na–S": 2.86}, "neighbours": {"Na": "8 S (6 at 2.86 to 3.16 and 2 at 3.56 to 3.62 Å) [1 more S at 4.23 Å]", "Tb": "8 S at 2.79 to 3.12 Å", "P1 and P2": "3 S at 2.01 to 2.04 Å and 1 P at 2.23 Å", "S1, S2 and S6": "1 P at 2.01 to 2.02 Å, 1 Tb at 2.79 to 2.85 Å and 1 Na at 2.86 to 3.07 Å", "S3": "1 P at 2.03 Å, 1 Tb at 2.84 Å and 2 Na at 2.89 and 3.16 Å", "S4": "1 P at 2.04 Å, 2 Tb at 2.87 and 3.12 Å and 1 Na at 3.56 Å", "S5": "1 P at 2.04 Å, 2 Tb at 2.99 and 3.04 Å and 1 Na at 3.09 Å"}, "shortest_distances_of_other_pairs_Å": {"Tb–P": 3.41, "Na–P": 3.58}, "lowest_mixture_of_other_formulas": [{"formula": "TbPS4", "space_group": "I4_1/acd", "share_of_atoms": 0.6, "formation_energy_eV_per_atom": -1.233, "structure_is_from": "the Materials Project"}, {"formula": "Na4P2S6", "space_group": "C2/m", "share_of_atoms": 0.3, "formation_energy_eV_per_atom": -1.012, "structure_is_from": "the Materials Project"}, {"formula": "PS", "space_group": "P2_1/c", "share_of_atoms": 0.1, "formation_energy_eV_per_atom": -0.194, "structure_is_by_analogy": true}], "energy_above_that_mixture_meV_per_atom": -33}, "structure": {"cell": {"a": 6.945, "b": 7.171, "c": 9.165, "alpha": 87.12, "beta": 87.93, "gamma": 87.78}, "sites": [["Na", "2i", 0.0302, 0.1015, 0.223], ["Tb", "2i", 0.4789, 0.6186, 0.2484], ["P", "2i", 0.1474, 0.5393, 0.5289], ["P", "2i", 0.4344, 0.8925, 0.9356], ["S", "2i", 0.1456, 0.5346, 0.7497], ["S", "2i", 0.1957, 0.7889, 0.4285], ["S", "2i", 0.2068, 0.8008, 0.0599], ["S", "2i", 0.3327, 0.3368, 0.4525], ["S", "2i", 0.3574, 0.3168, 0.0618], ["S", "2i", 0.3724, 0.0181, 0.7412]], "relaxed_in": "r²SCAN", "before_relaxation": {"source": "a calculated one from the Open Quantum Materials Database", "space_group": "P-1", "cell": {"a": 6.952, "b": 7.171, "c": 9.139, "alpha": 87.35, "beta": 87.64, "gamma": 87.85}, "sites": [["Na", "2i", 0.0305, 0.1003, 0.229], ["Tb", "2i", 0.4808, 0.6189, 0.248], ["P", "2i", 0.1479, 0.5383, 0.53], ["P", "2i", 0.4344, 0.8917, 0.9355], ["S", "2i", 0.143, 0.5313, 0.7525], ["S", "2i", 0.1993, 0.7898, 0.4318], ["S", "2i", 0.2063, 0.8004, 0.0621], ["S", "2i", 0.3342, 0.3356, 0.4525], ["S", "2i", 0.3563, 0.3181, 0.0615], ["S", "2i", 0.3744, 0.0171, 0.7395]]}}, "notes_on_the_results": {"notes": ["Through its 8 S, Na shares edges with 2 Na, 2 Tb and 2 P, and corners with 6 Tb and 4 P. Through its 8 S, Tb shares edges with 2 Na, 2 Tb and 3 P, and corners with 6 Na and 2 P. Through its 3 S, P1 shares edges with 1 Na and 2 Tb, and corners with 2 Na. Through its 3 S, P2 shares edges with 1 Na and 1 Tb, and corners with 2 Na and 2 Tb.", "The formation energy is relative to bcc Na, hcp Tb (taken without spin, though weak 5d moments would lower that metal by about 20 meV per atom in r²SCAN with 4f frozen), black P (measured enthalpies usually start from red P or else from white P, which lies higher) and orthorhombic S₈.", "The PS in the mixture lies 30 meV per atom below a measured form, which is in space group C2/c (COD 2106562).", "The relaxed crystal is itself among the listed phases, one built by analogy with a form of NaErP₂S₆.", "No moments survive from a start with parallel spins.", "The band gap is indirect, from Γ to the zone-boundary point k = (0.5, 0, 0.5). The least direct gap lies at the zone-boundary point k = (0.5, 0, 0.5). Here k is in the reciprocal axes of the conventional cell."]}, "run_times": {"relaxation_and_ground_state": ["The learned potential PET-OMat, first guess at the structure, which DFT may not use (20 atoms): 10 s on 4 vCPUs (Intel Xeon).", "Our DFT code, r²SCAN single point, 2 runs (20 atoms): 9 s (24 k-points, spin-polarised) and 9 s (96 k-points) on 16 vCPUs (AMD EPYC).", "Our DFT code, r²SCAN relaxation (20 atoms, 24 k-points, 7 steps): 12 s on 16 vCPUs (AMD EPYC).", "Our DFT code, r²SCAN single point with band energies, 2 runs (20 atoms, 24 k-points): 13 s (bands at 60 k-points) and 20 s (bands at 107 k-points) on 16 vCPUs (AMD EPYC).", "Together these used 17 vCPU-minutes."]}}